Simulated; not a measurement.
{"formula": "Na6TiI8", "space_group": "R-3m", "property": "magnetic ground state among collinear orders", "method": {"name": "r²SCAN+U+rVV10 (U = 1.4 eV on Ti)", "program": "dft", "known_error": "On oxides and halides with a U in our tests, it told rightly whether a magnet has a net moment or is an antiferromagnet in 158 of 184, missed measured ordered moments by 0.3 μB on average, and gave an order to 10 of 11 that really have none. Its competing phases and elements may have used any of our builds. Put on one zero, their energies agreed within 0.13 meV per atom in nine of ten, but about one magnetic run in fifty ended in another state."}, "notes": ["The moments are spins alone, and a site's is that within a sphere whose radius is about 0.4 of its atom's shortest bond.", "The values with spin–orbit coupling rest on a further run, with no atom moved and the spins started along c. All the others leave it out.", "In our tests on five chlorides and bromides, the gap in r²SCAN with a U was up to 1.5 eV too narrow.", "With a U, an order of the d orbitals can distort a crystal far more than it really does."], "caution": "Some of these results are doubtful; see the notes after them.", "values": {"magnetic_order": "ferromagnetic", "kind_of_order_is_decided_in_this_method": false, "net_moment_μB_per_formula_unit": 2.0, "magnetisation_T": 0.046, "site_moments_μB": {"Ti": 1.74}, "with_spin_orbit": {"sizes_of_spin_moments_μB": {"Ti": 1.74}, "net_spin_moment_μB_per_formula_unit": 2.0}, "without_it_on_the_same_k_points": {"sizes_of_spin_moments_μB": {"Ti": 1.74}, "net_spin_moment_μB_per_formula_unit": 2.0}, "list_of_orders": [{"order": "spins opposed in 1/3 of the Ti–Ti pairs at 8.95 Å", "energy_meV_per_magnetic_atom": -0.1}, {"order": "spins opposed in 2/3 of the Ti–Ti pairs at 8.95 Å", "energy_meV_per_magnetic_atom": -0.1}, {"order": "spins opposed in all of the Ti–Ti pairs at 8.95 Å", "energy_meV_per_magnetic_atom": 0.0}, {"order": "parallel spins", "energy_meV_per_magnetic_atom": 0}]}, "structure": {"cell": {"a": 8.987, "c": 21.893}, "sites": [["Na", "9d", 0.5, 0, 0.5], ["Na", "9e", 0.5, 0, 0], ["Ti", "3a", 0, 0, 0], ["I", "6c", 0, 0, 0.2499], ["I", "18h", 0.1572, 0.8428, 0.0783]], "relaxed_in": "r²SCAN+U+rVV10 (U = 1.4 eV on Ti)", "starting_structure": "a calculated one, made by putting other elements into a structure from the Materials Project or the Crystallography Open Database and relaxing it with the learned potential PET-OMat"}, "ground_state": {"method": "r²SCAN+U+rVV10", "program": "dft", "energy_above_hull_meV_per_atom": 10}, "notes_on_the_results": {"notes": ["By their coarse meshes of k-points, the list's energies can be several meV off.", "The crystal's structure is within 0.1 Å of space group Fm-3m.", "The crystal's relaxation began in space group Fm-3m with 15 atoms in the primitive cell, and didn't keep that symmetry.", "The magnetic order is undecided, since the lowest states are too close to rank with confidence. One of them has opposed spins and no net moment, and the values are for another. The spins lie 9.0 Å or more apart and hardly couple, so they would be paramagnetic at all but the lowest temperatures.", "No state is clearly lower than this one, of those found from five collinear starts. The list's distances and energies, per Ti, are from rougher runs with fewer k-points, on the structure relaxed from parallel spins. With the full k-points, and relaxed only where that promised a gain, the best other state lies 0.1 meV per Ti lower. That is so slight that parallel spins are shown by convention. The gap depends on the order: in r²SCAN+U+rVV10 and on the same k-points, another state, with opposed spins and no net moment, has a gap that is 0.07 eV wider. The list leaves out the state without moments, which lies at +2144.", "The electrons with a U may settle in several states, and this is the lowest that a search found in this cell. The orbitals with a U have less symmetry than the starting structure, and the atoms were free to follow. A run that starts from free atoms' orbitals, with high parallel spins, ends instead in a metal. That lies 48 meV per atom above the lowest state that a search of the orbitals finds, with both on a starting guess that a learned potential had relaxed and DFT hadn't."]}}